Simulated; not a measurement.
{"formula": "Nb3Ni5Sb5", "space_group": "C2", "property": "Mössbauer parameters", "of": {"nucleus": "121Sb"}, "method": {"name": "r²SCAN", "program": "dft", "known_error": "In our tests its isomer shifts missed 16 measured ones by 0.5 mm/s on average, and its quadrupole couplings missed 83 measured ones of various elements, three of them Sb's, by 10% in the median."}, "notes": ["The parameters are for atoms at rest. Velocities are for the γ ray of 37.13 keV. The coupling is eQVzz, for the ground level's tabulated quadrupole moment Q of −543 mb (Stone, IAEA, INDC(NDS)-0833, 2021). A site's number counts its element's sites in the structure's order.", "The isomer shift is against InSb, from the density at the nucleus by a straight line that is fitted to the measured shifts of 16 sites. In our tests that line put InSb itself at +0.47 mm/s, and not at zero. How well it ranks similar crystals hasn't been tested.", "Spin–orbit coupling is left out, which can move the gradients at and beside Sb. In our tests it moved some heavy elements' by next to nothing, and Bi's in Bi₂Se₃ by over half.", "Where the asymmetry is near 1, the signs and Vzz's axis say little."], "caution": "The crystal's structure or ground state is in some doubt; see the notes after the results.", "structure": {"cell": {"a": 13.039, "b": 5.946, "c": 9.236, "beta": 134.72}, "sites": [["Nb", "2a", 0, 0, 0], ["Nb", "4c", 0.1007, 0.5076, 0.7979], ["Ni", "2b", 0, 0.2898, 0.5], ["Ni", "4c", 0.0833, 0.7581, 0.2804], ["Ni", "4c", 0.1939, 0.2419, 0.0853], ["Sb", "2a", 0, 0.4993, 0], ["Sb", "4c", 0.0975, 0.008, 0.7755], ["Sb", "4c", 0.2077, 0.5118, 0.5928]], "relaxed_in": "r²SCAN", "starting_structure": "a calculated one from the Open Quantum Materials Database"}, "values": {"sites": {"Sb1": {"isomer_shift_mm_per_s": 2.3, "quadrupole_coupling_mm_per_s": -2.83, "Vzz_1e21_V_per_m2": 6.46, "asymmetry": 0.18, "Vzz_axis": "at 58° to its shortest bond (to Ni)"}, "Sb2": {"isomer_shift_mm_per_s": 1.83, "quadrupole_coupling_mm_per_s": 4.55, "Vzz_1e21_V_per_m2": -10.4, "asymmetry": 0.74, "Vzz_axis": "at 53° to its shortest bond (to Ni)"}, "Sb3": {"isomer_shift_mm_per_s": 1.64, "quadrupole_coupling_mm_per_s": 5.2, "Vzz_1e21_V_per_m2": -11.9, "asymmetry": 0.81, "Vzz_axis": "at 33° to its shortest bond (to Ni)"}}, "mean_isomer_shift_mm_per_s": 1.85}, "ground_state": {"method": "r²SCAN", "program": "dft", "energy_above_hull_meV_per_atom": 0, "magnetic_order": "none"}, "notes_on_the_results": {"notes": ["By Löwdin's projections, Sb1's valence shell holds 1.54 s and 3.68 p electrons, of which the p orbital along the axis of Vzz holds 1.21 electrons, and the two across it 1.24 each on average; Sb2's valence shell holds 1.57 s and 3.64 p electrons, of which the p orbital along the axis of Vzz holds 1.27 electrons, and the two across it 1.19 each on average; Sb3's valence shell holds 1.60 s and 3.68 p electrons, of which the p orbital along the axis of Vzz holds 1.28 electrons, and the two across it 1.20 each on average. These counts move charge from anions to cations, so they compare only between sites with like neighbours, and to about 0.03 electron. In our tests an imbalance of under 0.2 electron followed the gradient poorly. In a few test crystals an s electron was worth about −19 mm/s of shift, and a p electron +1.", "The remaining notes are on the crystal's structure and ground state.", "Without spin–orbit coupling, a narrow gap in r²SCAN of a compound of Sb, Te, Hg or Tl can be too wide as well as too narrow."]}, "run_times": {"this_property": ["r²SCAN single point with electric field gradients (13 atoms, 160 k-points): 69 s on 4 vCPUs (AMD EPYC).", "r²SCAN single point (13 atoms, 160 k-points): 97 s on 4 vCPUs (AMD EPYC).", "Together these used 11 vCPU-minutes."]}}